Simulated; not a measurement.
{"formula": "KCo2MnCl8", "space_group": "R-3", "property": "magnetic ordering temperature, exchange couplings and magnons", "method": {"name": "r²SCAN linear response, with a classical Monte Carlo", "program": "The DFT code and UppASD 6.0.2"}, "notes": ["The spins are turned slightly, with all the electrons free to relax, and the energy is mapped on E = −Σ J e·e over pairs of unit vectors, so a positive J favours parallel spins.", "In a ferrimagnet the Curie–Weiss temperature describes only the susceptibility far above the transition, and says little about the transition itself.", "The response leaves out the U with which the crystal was relaxed.", "The Curie–Weiss temperature is much rougher than an ordering temperature, and can have the wrong sign where couplings compete.", "A coupling's neighbours are the number of such pairs that an atom of its first site has, on average.", "An element's sites are numbered as they come in the structure.", "The remaining notes are on the crystal's structure and ground state.", "r²SCAN+U+rVV10 can choose the wrong magnetic order, or give one to a crystal that really has none."], "caution": "Some of these results are doubtful; see the notes after them.", "structure": {"cell": {"a": 6.14, "c": 26.361}, "sites": [["K", "3a", 0, 0, 0], ["Co", "6c", 0, 0, 0.2454], ["Mn", "3b", 0, 0, 0.5], ["Cl", "6c", 0, 0, 0.3289], ["Cl", "18f", -0.0211, 0.3137, 0.4459]], "relaxed_in": "r²SCAN+U+rVV10 (U = 2.3 eV on Co and 1.7 eV on Mn)", "starting_structure": "a calculated one from the Alexandria database"}, "values": {"curie_temperature_K": 237, "mean_field_temperature_K": 402, "curie_weiss_temperature_K": -380, "model_keeps_the_order": true, "magnon_bandwidth_meV": 66, "spin_wave_stiffness_meV_Å2": 649, "exchange_stiffness_pJ_per_m": 1.8, "mean_spins_with_what_they_induce_μB": {"Co": 3.24, "Mn": 4.48}, "chief_couplings": [{"pair": "Co–Mn", "distance_Å": 4.11, "neighbours": 3, "spins": "opposed", "J_meV": -23.3}, {"pair": "Co–Co", "distance_Å": 5.46, "neighbours": 3, "spins": "parallel", "J_meV": -0.5}, {"pair": "Co–Co", "distance_Å": 5.84, "neighbours": 3, "spins": "parallel", "J_meV": 1.1}]}, "ground_state": {"method": "r²SCAN+U+rVV10", "program": "dft", "energy_above_hull_meV_per_atom": 92, "magnetic_order": "ferrimagnetic"}, "notes_on_the_results": {"notes": ["An oxide or a halide without a gap is often a false metal, whose couplings can be far from the real crystal's.", "In this calculation it is a metal. The moment on Cl1 (0.21 μB) counts as induced, and not as a spin. Induced moments are by Hirshfeld's partitioning.", "All of one atom's couplings add up to: Co +74.2, Mn +146 meV. In such a sum each counts as positive where it favours this order. The model fades them out between 12 and 24 Å, and each sum is of the faded ones, though the chief couplings are given whole. In the model, parallel spins lie 95 meV per spin above this order, with the structure held.", "In the model this order is stable against every small turn, so no spiral, canting or other order lies lower.", "The magnons are from linear spin-wave theory without anisotropy. Their stiffness is the geometric mean of three principal values that run from 290 to 970 meV Å². The higher magnons would be broadened by the electrons' spin flips.", "The response is on a k-mesh of 320 points, with a smearing of 0.1 eV.", "A metal's distant couplings converge slowly. In our test on 142 metals of up to 16 atoms, by the force theorem, a k-mesh 1.5 times as fine, with the couplings faded out by 36 Å, changed the mean-field temperature by a median 1%. It changed those stiffnesses and magnon speeds that we would give as values by a median 3%, and one in ten by over 14%, and it reversed the order's stability against small turns in 9 of the metals.", "The remaining notes are on the crystal's structure and ground state.", "The Mn ions lie on a symmetry axis and, by a rough count from the net moment, may have their d level partly filled. Uniform strains that split it led to no clearly lower state, but no run started from a Jahn–Teller distortion that alternates from ion to ion. So r²SCAN+U+rVV10 could have missed a gap that needs such a distortion, or an order of the orbitals or charges.", "The ground state's Fermi level lies about 0.2 eV below a gap of about 2.8 eV, with 1 hole between them for every 12 atoms.", "The crystal comes out as a metal with its U, which suits insulators: a U favours moments, and an order of charges or orbitals that would open a gap can be missed."]}, "run_times": {"this_property": ["r²SCAN single point (12 atoms, 49 k-points, spin-polarised, light settings): 22 s on 4 vCPUs (Intel Xeon).", "r²SCAN single point with exchange couplings (12 atoms, 320 k-points, spin-polarised): 20 min on 4 vCPUs (Intel Xeon).", "UppASD, classical Heisenberg Monte Carlo temperature scan with the model's ground state and spin waves (3 spins and 906 couplings per cell, supercells of some thousands of spins): 2.4 min on 2 vCPUs (AMD EPYC).", "Together these used 88 vCPU-minutes."]}}